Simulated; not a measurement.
{"formula": "MgAg", "space_group": "Pm-3m", "property": "relaxed structure and ground state", "method": {"name": "LDA", "program": "dft", "in_general": "The crystal is relaxed with density functional theory in a plane-wave PAW code, using LDA, the local density approximation, with spin. DFT starts from a learned potential's guess (PET-MAD or PET-OMat) where that lies near the starting structure, and from the starting structure too where the guess goes far. A few collinear magnetic orders are tried wherever a moment survives, and the relaxation keeps the starting symmetry unless such an order lowers it. All this is at 0 K, for perfectly ordered crystals, without zero-point energy, spin–orbit coupling, a Hubbard U or long-range dispersion forces.", "caveats": ["Its PAW files were made for PBE, and in tests two programs' LDA formation energies typically differed by 0.01 eV per atom, and by 0.02 in oxides."]}, "values": {"volume_Å3_per_atom": 16.93, "density_g_per_cm3": 6.48, "formation_energy_eV_per_atom": -0.273, "band_gap_eV": 0.0, "magnetic_order": "none"}, "structure": {"cell": {"a": 3.235}, "sites": [["Mg", "1a", 0, 0, 0], ["Ag", "1b", 0.5, 0.5, 0.5]], "relaxed_in": "LDA", "starting_structure": "a measured one from the Crystallography Open Database", "before_relaxation": {"space_group": "Pm-3m", "cell": {"a": 3.311}, "sites": [["Mg", "1a", 0, 0, 0], ["Ag", "1b", 0.5, 0.5, 0.5]]}}, "measured": ["Measured at an unlisted temperature: a = 3.311 Å (Matsuo et al., Scripta Metallurgica, 1978; COD 1509456). The relaxed volume is 6.7% smaller."], "notes_on_the_results": {"notes": ["Relaxed MgAg: space group Pm-3m, 2 atoms in the primitive cell, 16.93 Å³ per atom, 6.48 g/cm³", "Neighbours: Mg has 8 Ag at 2.80 Å and 6 Mg at 3.23 Å. Ag has 8 Mg at 2.80 Å and 6 Ag at 3.23 Å.", "Formation energy: −0.273 eV per atom, from hcp Mg (space group P6_3/mmc) and fcc Ag (space group Fm-3m).", "Magnetism: no moments. No lower state came from starting with parallel spins.", "Band gap (LDA): none, so it is a metal. The density of states at the Fermi level, averaged over about 0.1 eV, is 0.28 per eV per atom."]}, "run_times": {"this_calculation": ["The learned potential PET-MAD, first guess at the structure, which DFT may not use (2 atoms): 14 s on 4 vCPUs (Intel Xeon).", "LDA single point, 4 runs (2 atoms): from 2 s (256 k-points, spin-polarised) to 3 s (1,458 k-points, spin-polarised, light settings) on 4 vCPUs, summing to 9 s.", "LDA relaxation, 2 runs (2 atoms): 7 s (2,916 k-points, 4 steps) and 9 s (6,912 k-points, 5 steps) on 4 vCPUs.", "LDA single point with band energies (2 atoms, 1,372 k-points, bands at 204 k-points): 2 s on 4 vCPUs (AMD EPYC).", "Together these used 2.7 vCPU-minutes."]}}